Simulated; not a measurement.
{"formula": "TaON", "space_group": "P2_1/c", "property": "core-level binding energy in X-ray photoemission", "of": {"line": "Ta 4f7/2"}, "method": {"name": "HSE06 without the valence electrons' spin–orbit coupling, with a core electron taken out of one atom in a supercell of 72 atoms, and the valence electrons relaxed (ΔSCF)", "program": "our DFT code", "known_error": "In our tests without moments, this calculation in HSE06 put 15 measured lines of elements past Ti too low by 0.4 to 2.8 eV, so only differences between one element's crystals should be set against measurements."}, "notes": ["The hole leaves the supercell charged. Our DFT code adds 0.28 eV for its periodic images, with the electrons' permittivity of 7.1 to 8.7 that it gives in r²SCAN.", "Counted from the valence band's top, an energy tells as much of that top as of the atom's charge, and a spectrum that is counted from the Fermi level would lie higher.", "By our DFT code's own estimate, its PAW data for the atom with the hole could move these energies by up to 0.25 eV.", "The energies are the calculation's own, with no measured line to set their scale. In the supercell, our DFT code's search for a lower state of the electrons was off. Satellites, vibrations and surfaces are left out.", "The remaining notes are on the crystal's structure and ground state.", "The gap in r²SCAN is typically 20 to 30% too narrow, by our tests."], "caution": "The crystal's structure or ground state is in some doubt; see the notes after the results.", "structure": {"cell": {"a": 4.972, "b": 5.035, "c": 5.186, "beta": 99.64}, "sites": [["Ta", "4e", 0.207, 0.0453, 0.2839], ["O", "4e", 0.4378, 0.1742, 0.653], ["N", "4e", 0.0557, 0.744, 0.5211]], "relaxed_in": "r²SCAN", "starting_structure": "a measured one from the Crystallography Open Database"}, "values": {"binding_energy_from_the_valence_band_top_eV": 23.01, "counted_from": "the valence band's top"}, "ground_state": {"method": "r²SCAN", "program": "our DFT code", "energy_above_hull_meV_per_atom": 0, "magnetic_order": "none"}, "notes_on_the_results": {"notes": ["The same calculation in plain r²SCAN gives 23.98 eV. Part of that difference is the core's own, and alike in all of the element's crystals.", "The remaining notes are on the crystal's structure and ground state.", "Only estimates put some other structures of this formula higher, so one may still be lower. They rest partly on a stored DFT result in ABINIT's r²SCAN, shifted by a fit to the scale of our DFT code's r²SCAN, and partly on a structure that a learned potential relaxed, and DFT didn't."]}, "run_times": {"this_property": ["Our DFT code, HSE06 single point (12 atoms, 54 k-points): 8 s on 16 vCPUs (AMD EPYC).", "Our DFT code, r²SCAN DFPT permittivity and Born charges with their ground state (12 atoms, 144 k-points, further k-points of its own for the field's response): 12 s on 16 vCPUs (AMD EPYC).", "pydefect, image-charge correction: 2 s on 4 vCPUs (Intel Xeon).", "Our DFT code, HSE06 ΔSCF core-level binding energy from a ground state and a spin-polarised core-hole run (72 atoms, 9 k-points): 17 min on 32 vCPUs (AMD EPYC).", "Our DFT code, r²SCAN single point (12 atoms, 54 k-points): 9 s on 4 vCPUs (AMD EPYC).", "Our DFT code, r²SCAN ΔSCF core-level binding energy from a ground state and a spin-polarised core-hole run (72 atoms, 9 k-points): 78 s on 16 vCPUs (AMD EPYC).", "Together these used 9.6 vCPU-hours."]}}